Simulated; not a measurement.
{"material": "amorphous SiO₂/largely crystalline HfO₂ with an oxide layer of 50% Al and 50% Dy", "family": "dipole layers between amorphous silica and largely crystalline hafnia", "design": {"dopant": "Al", "codopant": "Dy", "share": 50}, "added_cations_1e14_per_cm2": {"Al": 3.63, "Dy": 3.63}, "method": "Learned potentials made this structure. NEP89 quenched the two films, and PET-MAD relaxed them, and then, with every mass set to 25 u, melted the middle of the stack at 5000 K, held it at 3200 K for 4.5 ps, cooled it to 1400 K in 9 ps and then to 100 K, and relaxed it. r²SCAN in our DFT code at 500 eV (PAW, Γ point, dipole correction) then relaxed it for up to 12 steps, towards 0.12 eV/Å. Atoms tagged 0 stayed where the potentials put them, and those tagged 2 moved as one body. The undoped stacks' and crystalline oxides' values were calculated beforehand in our DFT code, with the same PAW files. A threshold shift is the vacuum step of a blank, which is the same stack with a layer of HfO₂, less this stack's. The learned potential is poor for open 4f shells, so it melted Y in place of Dy, and only the DFT relaxation tells the two apart. There Dy is trivalent, with its 4f electrons held in the core, so their levels are left out of the gap.", "check_against_measurements": "This method missed its check: for six elements, differences between mean shifts were 0.32 V off, where 0.25 was allowed and predicting no change gives 0.44. That supports a large change's direction, and not its size. The other quantities are unchecked. Measured with Al alone, in other stacks: +40 mV for each 10¹⁴/cm² (Suarez-Segovia et al., IEEE Electron Device Letters), and +0.12 V for 0.56 nm of its oxide (Zheng et al., IEEE Transactions on Electron Devices, 2022). Measured with Dy alone, in other stacks: about −0.25 V from a 1 nm cap, of which an unknown share reached the interface (Van Elshocht et al., Journal of Vacuum Science and Technology B 27, 209, 2009).", "limits": "There is no silicon channel, gate metal or fixed charge, and the layer was put at the interface by hand. The potentials have no explicit long-range electrostatics. PET-MAD's energies favour large dipoles more than r²SCAN's do, so it probably exaggerates differences between layers. The slab's free faces can set its gap. The melt's height is fixed by an assumed volume for each oxide, which the added thickness mostly repeats.", "note": "This is one small glass. Its step scatters from glass to glass by 0.6 to 1.2 V, depending on the layer, so only the mean of many is a prediction. A state's shares are as our DFT code divides it among the atoms, and another division would give other shares.", "caution": "Some of these results are doubtful; see the notes after them.", "zero_of_the_shifts": "The blank only adds HfO₂ to HfO₂, which should shift nothing, yet its vacuum step lies 0.26 ± 0.05 V from that of the stack with no layer, for an unknown cause. So the zero of these shifts is unsure by about that much, and those from the blank were mostly more negative than the measured ones. This layer's mean shift is negative from the blank and positive from the stack with no layer, so the calculation doesn't show which way it moves a threshold.", "threshold_shift_of_all_cells_V": {"mean": -0.203, "standard_error": 0.077, "cells": 127, "mean_from_the_stack_with_no_layer": 0.067}, "r2SCAN": {"vacuum_step_hafnia_less_silica_eV": -1.552, "slab_gap_eV": 4.398, "highest_filled_state_shares": {"O": 0.95, "Si": 0.0, "Hf": 0.05, "Al": 0.0, "Dy": 0.0}, "lowest_empty_state_shares": {"O": 0.39, "Si": 0.0, "Hf": 0.6, "Al": 0.0, "Dy": 0.0}, "threshold_shift_V": -0.04, "largest_force_left_eV_per_angstrom": 0.097, "dopants": {"Al": {"effective_coordination_number": 4.21, "oxygen_bond_angstrom": 1.778, "share_of_its_oxygens_on_Si": 0.64, "share_of_its_oxygens_on_Hf": 0.29}, "Dy": {"effective_coordination_number": 4.52, "oxygen_bond_angstrom": 2.235, "share_of_its_oxygens_on_Si": 0.8, "share_of_its_oxygens_on_Hf": 0.3}}, "Si_O_Si_bridges": 38, "oxygens_on_one_Si": 20, "O_O_bonds": 0}, "structure_from_the_learned_potentials": {"cell_angstrom": [10.5, 10.5, 29.0], "elements": "O O O Si O Si O Si O O O Si Si O Si O Si O O Si O O O Si Si O O O Si Si O Si O Si O Si O Si O Si O O Si O Si O O O O Si O O O O O O O O O O Si O Si O Si O O O O O Si O O O O O Hf O Hf Hf Hf Hf O O O O Hf O O Hf O O Hf O O Hf O O Hf O O O Hf O O O O Hf O Hf Hf O O O Hf O Hf O Hf O Hf O O Hf O O O O O O O O O O Hf Hf O Hf O Hf O O Hf O O Al Al O O Al O Al O Dy Dy O O Dy O O O O Dy O", "tags": "00010110010111000001011011011100011010101001101101001010110000110101000111112111221121212222221222112111212122122211121211122221211211212212211211111111111111111111", "positions_angstrom": [[5.747, 2.725, 7.738], [1.735, 3.892, 5.769], [0.318, 4.396, 7.916], [6.427, 2.883, 9.21], [6.294, 5.914, 7.598], [2.593, 3.127, 11.383], [10.275, 4.788, 10.555], [0.259, 4.372, 6.288], [9.318, 0.576, 5.507], [8.29, 6.168, 14.528], [5.131, 6.697, 5.502], [0.098, 8.691, 12.019], [0.898, 4.842, 9.407], [3.403, 0.753, 15.039], [8.843, 1.992, 6.168], [10.344, 5.91, 5.885], [7.461, 5.685, 8.7], [9.013, 8.357, 6.147], [1.593, 8.544, 7.871], [5.792, 8.061, 13.7], [6.5, 4.325, 5.547], [5.5, 9.134, 9.935], [5.2, 9.76, 16.418], [5.953, 2.95, 6.149], [1.506, 7.965, 9.403], [7.365, 8.68, 14.101], [3.918, 0.04, 8.734], [1.435, 8.29, 12.817], [8.664, 7.62, 13.933], [4.182, 8.897, 9.077], [9.634, 3.344, 5.678], [9.035, 6.769, 6.349], [1.346, 0.962, 8.54], [3.394, 2.31, 15.75], [2.854, 1.525, 11.318], [6.416, 5.857, 5.968], [0.36, 8.558, 10.397], [2.049, 9.017, 6.389], [7.149, 1.463, 9.771], [10.226, 0.905, 8.571], [7.202, 6.662, 9.944], [4.352, 7.884, 7.841], [3.193, 3.701, 6.497], [1.431, 6.37, 9.253], [4.969, 2.993, 13.286], [0.735, 9.336, 5.531], [2.955, 8.421, 10.016], [3.765, 3.71, 12.429], [9.304, 1.963, 7.737], [8.261, 0.684, 10.746], [8.743, 6.346, 7.922], [9.842, 10.011, 7.844], [2.014, 2.803, 15.145], [4.4, 3.028, 5.584], [4.568, 9.13, 13.98], [3.531, 5.275, 6.978], [5.211, 2.913, 10.237], [2.193, 3.967, 10.032], [7.236, 1.981, 5.832], [2.794, 10.474, 6.496], [9.833, 9.723, 6.244], [7.792, 6.409, 5.394], [3.996, 9.743, 15.377], [8.162, 1.349, 12.249], [3.943, 6.858, 6.604], [9.724, 0.966, 10.1], [7.516, 4.09, 9.017], [9.256, 7.736, 12.397], [2.828, 7.73, 5.791], [3.059, 2.506, 7.619], [2.815, 0.906, 7.849], [7.852, 9.644, 10.85], [9.521, 0.676, 18.549], [3.701, 2.218, 17.335], [0.28, 2.783, 17.687], [4.398, 5.18, 16.821], [0.448, 5.584, 23.176], [9.204, 3.862, 13.255], [5.7, 9.064, 18.232], [0.463, 1.82, 19.463], [2.199, 8.249, 22.071], [7.447, 5.585, 23.176], [7.18, 10.305, 18.838], [10.411, 1.01, 14.964], [7.448, 6.837, 21.592], [0.395, 8.49, 17.942], [9.197, 8.248, 22.074], [4.178, 10.216, 18.945], [7.446, 4.113, 21.788], [5.694, 2.997, 22.078], [0.446, 9.363, 21.788], [9.196, 4.437, 23.603], [7.449, 0.332, 23.182], [7.445, 1.586, 21.6], [4.008, 7.729, 18.062], [0.447, 0.332, 23.182], [5.702, 9.685, 23.603], [2.197, 4.435, 23.605], [0.039, 4.759, 17.502], [1.646, 5.663, 18.555], [7.45, 9.366, 21.785], [5.619, 2.407, 19.812], [7.5, 1.721, 19.389], [1.831, 0.454, 18.867], [5.692, 1.629, 23.554], [9.207, 3.956, 16.01], [2.196, 6.877, 23.543], [0.401, 7.071, 19.501], [5.697, 6.88, 23.546], [3.946, 5.585, 23.174], [3.785, 1.662, 19.278], [3.944, 4.112, 21.786], [9.195, 9.684, 23.606], [9.199, 1.627, 23.554], [8.931, 9.323, 17.98], [5.856, 5.486, 19.131], [3.975, 5.827, 18.513], [2.195, 1.625, 23.556], [7.376, 6.667, 19.493], [5.695, 4.439, 23.6], [2.43, 9.161, 18.223], [2.231, 2.831, 19.928], [5.968, 8.054, 19.979], [2.195, 2.994, 22.081], [0.447, 6.836, 21.59], [3.948, 6.837, 21.59], [2.2, 9.683, 23.601], [6.406, 3.807, 13.396], [9.2, 6.878, 23.548], [9.138, 8.121, 19.91], [9.364, 5.745, 18.797], [0.447, 1.585, 21.599], [7.953, 1.756, 14.762], [2.072, 8.148, 19.916], [9.195, 2.997, 22.08], [8.892, 10.488, 14.212], [3.944, 1.586, 21.598], [5.7, 8.249, 22.072], [7.566, 2.471, 17.596], [3.949, 0.332, 23.181], [3.952, 9.365, 21.787], [9.177, 2.778, 20.012], [9.131, 1.922, 16.537], [0.447, 4.112, 21.788], [0.302, 5.907, 15.963], [0.026, 4.479, 12.239], [6.83, 8.184, 10.696], [2.659, 8.965, 16.012], [4.624, 3.118, 14.936], [7.859, 2.748, 13.307], [7.421, 7.854, 17.794], [9.708, 5.037, 14.658], [5.992, 7.796, 12.163], [1.498, 1.321, 13.567], [4.918, 0.86, 10.862], [8.596, 10.294, 16.292], [5.282, 1.497, 12.858], [6.078, 5.003, 15.443], [0.442, 5.659, 13.486], [10.255, 10.2, 12.621], [9.791, 8.444, 14.782], [5.483, 6.774, 14.603], [1.307, 7.433, 14.725], [1.212, 3.156, 12.305]]}, "structure_after_r2SCAN": {"cell_angstrom": [10.5, 10.5, 29.0], "elements": "O O O Si O Si O Si O O O Si Si O Si O Si O O Si O O O Si Si O O O Si Si O Si O Si O Si O Si O Si O O Si O Si O O O O Si O O O O O O O O O O Si O Si O Si O O O O O Si O O O O O Hf O Hf Hf Hf Hf O O O O Hf O O Hf O O Hf O O Hf O O Hf O O O Hf O O O O Hf O Hf Hf O O O Hf O Hf O Hf O Hf O O Hf O O O O O O O O O O Hf Hf O Hf O Hf O O Hf O O Al Al O O Al O Al O Dy Dy O O Dy O O O O Dy O", "tags": "00010110010111000001011011011100011010101001101101001010110000110101000111112111221121212222221222112111212122122211121211122221211211212212211211111111111111111111", "positions_angstrom": [[5.747, 2.725, 7.738], [1.735, 3.892, 5.769], [0.318, 4.396, 7.916], [6.442, 2.88, 9.192], [6.294, 5.914, 7.598], [2.562, 3.12, 11.309], [10.248, 4.797, 10.488], [0.259, 4.372, 6.288], [9.318, 0.576, 5.507], [8.211, 6.168, 14.4], [5.131, 6.697, 5.502], [0.055, 8.684, 11.942], [0.897, 4.854, 9.377], [3.353, 0.761, 14.813], [8.843, 1.992, 6.168], [10.344, 5.91, 5.885], [7.461, 5.685, 8.7], [9.013, 8.357, 6.147], [1.593, 8.544, 7.871], [5.748, 8.038, 13.606], [6.5, 4.325, 5.547], [5.494, 9.132, 9.929], [5.156, 9.772, 16.185], [5.953, 2.95, 6.149], [1.512, 7.961, 9.39], [7.31, 8.686, 13.98], [3.918, 0.04, 8.734], [1.387, 8.286, 12.74], [8.61, 7.619, 13.836], [4.177, 8.896, 9.074], [9.634, 3.344, 5.678], [9.035, 6.769, 6.349], [1.346, 0.962, 8.54], [3.33, 2.302, 15.563], [2.86, 1.525, 11.24], [6.416, 5.857, 5.968], [0.332, 8.558, 10.329], [2.049, 9.017, 6.389], [7.149, 1.433, 9.684], [10.226, 0.905, 8.571], [7.204, 6.656, 9.934], [4.352, 7.884, 7.841], [3.193, 3.701, 6.497], [1.458, 6.37, 9.243], [4.931, 3.034, 13.17], [0.735, 9.336, 5.531], [2.95, 8.428, 10.015], [3.719, 3.736, 12.33], [9.304, 1.963, 7.737], [8.236, 0.669, 10.679], [8.743, 6.346, 7.922], [9.842, 10.011, 7.844], [1.943, 2.784, 14.971], [4.4, 3.028, 5.584], [4.533, 9.144, 13.76], [3.531, 5.275, 6.978], [5.248, 2.904, 10.239], [2.182, 3.966, 9.968], [7.236, 1.981, 5.832], [2.794, 10.474, 6.496], [9.833, 9.723, 6.244], [7.792, 6.409, 5.394], [3.948, 9.759, 15.153], [8.109, 1.354, 12.165], [3.943, 6.858, 6.604], [9.715, 0.963, 10.09], [7.516, 4.09, 9.017], [9.203, 7.749, 12.304], [2.828, 7.73, 5.791], [3.059, 2.506, 7.619], [2.815, 0.906, 7.849], [7.82, 9.638, 10.832], [9.436, 0.587, 18.306], [3.635, 2.167, 17.136], [0.204, 2.71, 17.457], [4.181, 5.126, 16.591], [0.352, 5.475, 22.906], [9.138, 3.855, 13.133], [5.63, 8.979, 17.968], [0.379, 1.728, 19.208], [2.103, 8.139, 21.801], [7.351, 5.476, 22.906], [7.103, 10.213, 18.581], [10.29, 1.027, 14.781], [7.352, 6.728, 21.322], [0.333, 8.43, 17.678], [9.101, 8.139, 21.804], [4.111, 10.136, 18.698], [7.35, 4.004, 21.518], [5.598, 2.888, 21.808], [0.35, 9.254, 21.518], [9.1, 4.328, 23.333], [7.353, 0.223, 22.912], [7.349, 1.477, 21.33], [3.927, 7.664, 17.787], [0.351, 0.222, 22.912], [5.606, 9.576, 23.334], [2.101, 4.325, 23.336], [-0.05, 4.684, 17.324], [1.566, 5.591, 18.352], [7.354, 9.256, 21.515], [5.531, 2.332, 19.58], [7.403, 1.625, 19.142], [1.762, 0.381, 18.632], [5.596, 1.52, 23.285], [9.097, 3.94, 15.856], [2.099, 6.768, 23.274], [0.313, 7.03, 19.237], [5.601, 6.77, 23.276], [3.85, 5.475, 22.904], [3.701, 1.571, 19.057], [3.848, 4.002, 21.516], [9.099, 9.574, 23.336], [9.103, 1.518, 23.285], [8.85, 9.249, 17.689], [5.787, 5.426, 18.773], [3.847, 5.78, 18.292], [2.098, 1.515, 23.287], [7.302, 6.583, 19.22], [5.598, 4.33, 23.33], [2.37, 9.107, 17.979], [2.137, 2.751, 19.679], [5.879, 7.957, 19.711], [2.099, 2.885, 21.811], [0.351, 6.727, 21.321], [3.851, 6.728, 21.321], [2.104, 9.573, 23.332], [6.346, 3.878, 13.296], [9.104, 6.768, 23.278], [9.048, 8.057, 19.642], [9.266, 5.675, 18.595], [0.351, 1.475, 21.329], [7.838, 1.767, 14.608], [1.998, 8.07, 19.66], [9.099, 2.887, 21.81], [8.766, 10.516, 14.009], [3.848, 1.476, 21.329], [5.604, 8.139, 21.802], [7.452, 2.422, 17.386], [3.853, 0.222, 22.912], [3.856, 9.255, 21.518], [9.085, 2.688, 19.751], [9.036, 1.888, 16.343], [0.351, 4.002, 21.519], [0.192, 5.881, 15.832], [-0.015, 4.451, 12.155], [6.815, 8.166, 10.672], [2.617, 8.983, 15.784], [4.565, 3.132, 14.805], [7.767, 2.784, 13.181], [7.344, 7.77, 17.52], [9.618, 5.036, 14.527], [5.974, 7.668, 12.097], [1.423, 1.275, 13.431], [4.918, 0.85, 10.817], [8.468, 10.282, 16.062], [5.305, 1.541, 12.781], [5.976, 5.0, 15.366], [0.38, 5.648, 13.373], [10.205, 10.198, 12.5], [9.743, 8.415, 14.694], [5.419, 6.828, 14.598], [1.252, 7.387, 14.627], [1.166, 3.12, 12.204]]}, "notes_on_the_results": {"known_limit": "Where our DFT code holds a lanthanide's 4f shell in the core, it uses pslibrary's PAW files with an added f projector. That projector was set by agreement with VASP, so a repeat in VASP isn't wholly independent. "}, "run_times": ["melt and quench of 2 cells with the learned potential PET-MAD, 64 runs (164 atoms): 2,225 to 6,183 s each on 4 vCPUs (AMD EPYC, Intel Xeon).", "r²SCAN relaxation in our DFT code, 128 runs (164 atoms): 113 to 864 s each on 16 vCPUs (AMD EPYC, Intel Xeon).", "HSE06 single point in our DFT code, 4 runs (164 atoms): 510 to 821 s each on 16 vCPUs (AMD EPYC, Intel Xeon)."]}